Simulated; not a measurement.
{"formula": "Mg4SnSi", "space_group": "R-3m", "property": "band gap", "method": {"name": "HSE06, without phonons or spin–orbit coupling, but for the values that name the coupling", "program": "dft"}, "notes": ["The change that spin–orbit coupling makes to the gap is from HSE06 made self-consistent with it.", "The gap with the coupling is the one to compare with measurement.", "In our tests on 16 gaps under 4 eV, HSE06 with the coupling was 0.2 eV narrower than measured on average, and it can be 1 eV narrower in an ionic crystal.", "Coordinates of k are in the reciprocal axes of the conventional cell."], "structure": {"cell": {"a": 4.636, "c": 22.674}, "sites": [["Mg", "6c", 0, 0, 0.1283], ["Mg", "6c", 0, 0, 0.3788], ["Sn", "3a", 0, 0, 0], ["Si", "3b", 0, 0, 0.5]], "relaxed_in": "r²SCAN", "starting_structure": "a calculated one from the Materials Project"}, "values": {"band_gap_eV": 0.26, "gap_type": "indirect", "valence_top_at": "Γ", "conduction_bottom_at": "zone-boundary point k = (0, 0.5, 1)", "least_direct_gap_eV": 1.02, "least_direct_gap_at": "Γ", "band_gap_with_spin_orbit_eV": 0.12, "least_direct_gap_with_spin_orbit_eV": 0.88}, "ground_state": {"method": "r²SCAN", "program": "dft", "energy_above_hull_meV_per_atom": 20, "band_gap_eV": 0.19, "band_gap_with_spin_orbit_eV": 0.05, "magnetic_order": "none"}, "notes_on_the_results": {"on_the_method": {"known_error": "In our tests on 27 semiconductors to which it gave under 1 eV, HSE06 missed the measured gap by 0.2 eV on average."}}, "run_times": {"this_property": ["HSE06 single point with band energies (6 atoms, 108 k-points, bands at 2 k-points): 16 s on 16 vCPUs (AMD EPYC).", "HSE06 single point (6 atoms, 36 k-points): 5 s on 16 vCPUs (AMD EPYC).", "HSE06+SOC single point (6 atoms, 36 k-points): 24 s on 16 vCPUs (AMD EPYC).", "Together these used 12 vCPU-minutes."]}}